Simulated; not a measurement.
{"formula": "WMo2Br12", "space_group": "P-31m", "property": "magnetic ground state among collinear orders", "method": {"name": "r²SCAN+U+rVV10 (U = 3 eV on W and 2.7 eV on Mo)", "program": "dft", "known_error": "On oxides and halides with a U in our tests, it told rightly whether a magnet has a net moment or is an antiferromagnet in 158 of 184, missed measured ordered moments by 0.3 μB on average, and gave an order to 10 of 11 that really have none. Its competing phases and elements may have used any of our builds. Put on one zero, their energies agreed within 0.13 meV per atom in nine of ten, but about one magnetic run in fifty ended in another state."}, "notes": ["The moments are spins alone, and a site's is that within a sphere whose radius is about 0.4 of its atom's shortest bond. That holds only a third to three quarters of a 4d or 5d ion's spin.", "The values with spin–orbit coupling rest on a further run, with no atom moved and the spins started along c. All the others leave it out."], "caution": "Some of these results are doubtful; see the notes after them.", "values": {"magnetic_order": "antiferromagnetic", "kind_of_order_is_decided_in_this_method": true, "net_moment_μB_per_formula_unit": 0.0, "site_moments_μB": {"Mo": [2.29, -2.29]}, "with_spin_orbit": {"sizes_of_spin_moments_μB": {"Mo": 2.28}}, "without_it_on_the_same_k_points": {"sizes_of_spin_moments_μB": {"Mo": 2.29}}, "list_of_orders": [{"order": "the ground state's order (spins opposed in all of the Mo–Mo pairs at 3.78 Å and none at 11.99 Å)", "energy_meV_per_magnetic_atom": -1.8}, {"order": "spins opposed in all of the Mo–Mo pairs at 3.78 Å and all at 11.99 Å", "energy_meV_per_magnetic_atom": -1.8}, {"order": "spins opposed in 1/3 of the Mo–Mo pairs at 3.78 Å and none at 11.99 Å", "energy_meV_per_magnetic_atom": -0.6}, {"order": "spins opposed in 1/3 of the Mo–Mo pairs at 3.78 Å and all at 11.99 Å", "energy_meV_per_magnetic_atom": -0.6}, {"order": "parallel spins", "energy_meV_per_magnetic_atom": 0}]}, "structure": {"cell": {"a": 6.486, "c": 12.058}, "sites": [["W", "1a", 0, 0, 0], ["Mo", "2d", "1/3", "2/3", 0.5], ["Br", "6k", 0.3104, 0, 0.1174], ["Br", "6k", 0.342, 0, 0.6262]], "relaxed_in": "r²SCAN+U+rVV10 (U = 3 eV on W and 2.7 eV on Mo)", "starting_structure": "a calculated one, made by putting other elements into a structure from the Materials Project or the Crystallography Open Database and relaxing it with the learned potential PET-OMat"}, "ground_state": {"method": "r²SCAN+U+rVV10", "program": "dft", "energy_above_hull_meV_per_atom": 2}, "notes_on_the_results": {"notes": ["By their coarse meshes of k-points, the list's energies can be several meV off.", "Spins are opposed in all of the Mo–Mo pairs at 3.74 Å. The spins form alternating (100) layers, 1.9 to 3.7 Å apart.", "This is the lowest state found from 14 collinear starts. The list's distances and energies, per Mo, are from rougher runs with fewer k-points, on the structure relaxed from parallel spins. With the two compared states relaxed and with the full k-points, this state lies 7.1 meV per Mo below parallel spins. The list leaves out further states, from −0.1 up.", "A U works against bonds between atoms of Mo or W, and favours moments in their place. In our tests the U stretched the Mo–Mo pairs of four halides 0.6 to 0.7 Å beyond their measured lengths, which r²SCAN alone missed by 0.2 to 0.3. It stretched two other crystals' by 0.2, and left several as they were. In this crystal, atoms of Mo or W have moments, and their polyhedra share edges or faces. Not all such neighbours really bond. But if these do, their moments, their couplings and the gap may be false, and a form with shorter bonds may be more stable.", "The gap in r²SCAN+U+rVV10 may be too narrow, but a U on Mo or W can also open a gap in a crystal that is really a metal."]}}